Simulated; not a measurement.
{"film": "amorphous InGaZnO₄ of low density (5.53 g/cm³)", "defect": "an oxygen vacancy", "method": "Plane-wave PAW DFT in VASP 6.6.1, with the potentials In_d, Ga_d_GW, Zn, O and H, at 450 eV, in a periodic amorphous cell of about 72 metal atoms, made self-consistent at the one k-point (¼, ¼, ¼). Each run begins with a rough one in PBEsol, which in a charged cell gives a BRMIX warning, as it starts from neutral atoms. Every run is a single point at a structure that r²SCAN relaxed in our DFT code, in a cell that a learned potential had quenched. A defect's structure is a minimum from a search about one site. It needn't be the lowest there, nor its charge the stable one. The cell has one defect for about 100 O, and a uniform background cancels any charge. Its O are matched to the perfect film's by the least movement, which also names any vacant site, and a distance from the defect is from the nearest of that site and its H. r²SCAN and LAK are meta-GGAs, and HSE06 is a screened hybrid. A quadrupole coupling, as NMR sees it, is C_Q = eQV_zz/h, where V_zz is the largest principal value in size of the electric field gradient at the nucleus, with the atoms at rest and no spin. η is that tensor's asymmetry, from 0 to 1, and near 1 the sign of C_Q means little. Q is 2.85783 for ²H, −25.58 for ¹⁷O, 772 for ¹¹⁵In, 107 for ⁷¹Ga and 122 for ⁶⁷Zn, in mb (Pyykkö, Mol. Phys. 116, 1328, 2018), the last good to 8%. The cores are frozen, so their polarisation is left out. The atoms described are any H, any hydroxyl's O, the nearest metal to any H on metal and, where electrons are trapped, the nearby metal or pair of metals whose spheres gain most s electrons in r²SCAN. Beside an H, those must also match the metals that hold the electrons in our DFT code. If that leaves no O or no metal, the most changed one is added, which is that within 4 Å whose 1s level the defect moves most, up or down. In, Ga and Zn count as bonded to O within 2.65, 2.35 and 2.5 Å, and to H within 2.45, 2.2 and 2.25, and H to O within 1.3.", "film's_making": "The film is modelled by 8 cubic, periodic and stoichiometric cells of 168 atoms, with no surface and no hydrogen of their own. A learned potential cooled each from a melt, at 10 K/ps from 1,900 to 700 K, in a swollen box that it then released, which left it less dense, with wider voids. r²SCAN relaxed the cells to zero pressure, though a cube keeps a shear stress of about 1 GPa, and aged them: it put a vacancy (neutral, and +2) or a proton at each O, or a hydride beside each metal atom, relaxed, undid that and relaxed again, and kept any form that was over 0.04 eV lower with no O–O or metal–metal bond. A wider search can still find lower ones. A sputtered or ALD film isn't made so, and its structure may differ.", "known_errors": "Against PySCF's r²SCAN with all electrons in 11 small molecules, the gradients at In, Ga and Zn were on average 10 to 12% too small with the usual potentials, and 2 to 4% with semicore ones, which free the next s and p shells. With either they were about 4% too small at O, and 3% too large at H. In four cells of amorphous InGaZnO₄, semicore potentials raised In's by 10%, Ga's by 9% and Zn's by 4%. No value here is corrected for that. In five defects' cells with the usual potentials, a cutoff of 600 eV or four k-points moved an element's in r²SCAN by under 1% on average. No larger cell was tried, and no second code has repeated a film.", "lab_check": "Against seven measured couplings of Zn, Ga and O in crystalline oxides and hydroxides, r²SCAN's median miss was 20%, which misses our bar of 15%, LAK's 20% and HSE06's 18%. r²SCAN's were 20 to 26% too small at three Ga, 43% at the one Zn, and up to 17% too large at three O. With semicore potentials, which we tried afterwards, its median miss was 18%. We found none at In or H, or in a film.", "series": "Quadrupole couplings: oxygen vacancies in amorphous InGaZnO₄ of low density (5.53 g/cm³)", "cell": {"name": "cell 2, site 81", "atoms_with_no_defect": "In24 Ga24 Zn24 O96", "side_Å": 12.94, "film's_density_g/cm³": 5.53}, "charge": "+2", "metals_about_the_vacant_site_in_the_perfect_film": "In2Ga", "atoms_within_4_Å_of_the_defect_or_described_below,_by_their_numbers_in_this_cell,_xyz_in_Å": "the vacant site: 0.00 0.00 0.00; In 15: -1.75 -1.58 0.16; O 129: 1.55 -0.08 1.94; In 6: -0.36 1.14 -2.20; O 136: -1.48 2.07 -0.73; O 91: 1.58 -2.18 -0.42; O 123: -2.47 -0.11 1.35; Ga 35: 1.22 1.75 1.99; O 93: -0.90 -2.41 -1.51; Ga 39: 0.83 -2.05 -2.10; Zn 62: -1.36 0.15 2.82; O 86: 1.46 2.06 -1.98; O 77: -0.59 1.98 2.48; O 122: 0.74 -0.53 -3.10; In 3: 2.94 -1.19 0.78; O 151: -2.26 0.17 -2.49; O 163: 1.53 3.01 0.71; O 94: -1.05 -3.18 1.37; Zn 67: 0.71 -3.70 0.34; In 14: -1.82 3.18 1.08; Ga 41: -3.21 1.79 -1.39", "about_this_form": ["A wider search in r²SCAN has since found a lower form at this site and charge."], "nuclei": [{"nucleus": "¹⁷O of atom 123", "is": "the most changed O within 4 Å", "neighbours_(and_how_many_O_each_metal_has)": "Zn at 1.86 Å (3 O), In at 2.03 Å (4 O), In at 2.19 Å (6 O)", "from_the_defect_Å": 2.82, "in_the_perfect_film": "Zn at 1.87 Å (4 O), In at 2.06 Å (5 O), In at 2.13 Å (6 O)", "moved_from_there_Å": 0.33, "in_the_perfect_film_in_r²SCAN": {"C_Q_MHz": 5.45, "η": 0.25}, "C_Q_MHz": {"r²SCAN": 6.28, "LAK": 5.86, "HSE06": 6.55}, "η": {"r²SCAN": 0.47, "LAK": 0.49, "HSE06": 0.48}}, {"nucleus": "¹¹⁵In of atom 15", "is": "the most changed metal within 4 Å", "neighbours": "O at 2.03, 2.05, 2.07 and 2.13 Å; nearest metal Zn at 3.11 Å", "from_the_defect_Å": 2.36, "in_the_perfect_film": "O at 2.06, 2.10, 2.11, 2.17 and 2.23 Å; nearest metal Zn at 3.05 Å", "moved_from_there_Å": 0.31, "in_the_perfect_film_in_r²SCAN": {"C_Q_MHz": 297, "η": 0.67}, "C_Q_MHz": {"r²SCAN": -315, "LAK": -311, "HSE06": -340}, "η": {"r²SCAN": 0.57, "LAK": 0.56, "HSE06": 0.55}}], "other_atoms_within_4_Å": {"columns": "the atom (and its neighbours), its distance from the defect in Å, C_Q in MHz in the perfect film in r²SCAN, the same here in r²SCAN, LAK and HSE06, and η here in r²SCAN", "rows": ["O 129 (InGaZn, was InGaZn2) 2.49 3.80 4.40 4.11 4.58 0.74", "In 6 (5 O, was 6 O) 2.50 -167 365 360 387 0.34", "O 136 (In2Ga) 2.65 4.36 4.91 4.46 5.21 0.27", "O 91 (InGaZn, was InGaZn2) 2.73 3.30 4.78 4.40 4.99 0.16", "Ga 35 (4 O) 2.91 -16.6 14.1 14.0 14.8 0.76", "O 93 (InGaZn, was InGaZn2) 2.98 3.90 5.30 5.04 5.43 0.55", "Ga 39 (4 O) 3.05 -18.6 -15.5 -15.4 -16.2 0.77", "Zn 62 (3 O, was 4 O) 3.14 42.3 51.8 52.2 52.3 0.66", "O 86 (In2Ga) 3.21 5.40 5.42 4.96 5.65 0.40", "O 77 (InGaZn2) 3.22 -1.94 -2.25 -2.13 -2.33 0.74", "O 122 (InGaZn) 3.24 4.76 4.75 4.40 4.97 0.30", "In 3 (5 O) 3.27 -98 -78 -76 -80 0.20", "O 151 (In2Ga2) 3.37 2.91 3.28 3.05 3.46 0.34", "O 163 (Ga2Zn) 3.45 -5.31 -5.08 -4.71 -5.35 0.76", "O 94 (In2GaZn) 3.61 2.77 3.22 3.01 3.39 0.32", "Zn 67 (4 O, was 5 O) 3.78 -17.8 -22.0 -22.3 -23.1 0.63", "In 14 (5 O) 3.82 -211 -188 -185 -199 0.90", "Ga 41 (5 O) 3.93 25.5 19.8 20.1 20.6 0.63"]}, "run_times": ["r²SCAN ground state, with core levels and field gradients, in VASP, 2 runs (167 to 168 atoms): 702 to 1,280 s each on 16 vCPUs (Intel Xeon).", "LAK ground state, with core levels and field gradients, in VASP (167 atoms): 763 s on 16 vCPUs (Intel Xeon).", "HSE06 ground state, with core levels and field gradients, in VASP (167 atoms): 3,178 s on 16 vCPUs (AMD EPYC)."]}